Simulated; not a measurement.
{"material": "Im-3m W(100) on Pm-3n Mo₃Ge(100)", "family": "joints between two conductors", "design": {"substrate": "Mo3Ge", "film": "W", "fit": 1}, "method": "One abrupt interface between two stoichiometric slabs in vacuum, at 0 K, with the film strained to the substrate. Indices are on the axes of each space group's standard setting. Each crystal was relaxed beforehand in r²SCAN+rVV10 in VASP. The learned potential PET-MAD ranked its faces and endings, and with D3 chose the arrangement, and but for magnetic metals and some other magnets set the film's thinning and inner displacements and each slab's far face, which DFT holds as they are. r²SCAN+rVV10 in our DFT code (PAW, 480 eV, dipole correction) relaxed up to 6 Å on each side of the interface, and the same atoms of each slab alone, for up to three pairs of endings. The values are those of the pair with the highest work of separation less the cost of its two cuts, which is the potential's less what the bare slabs gain in DFT.", "check_against_measurements": {"summary": "The works were compared with published values for 30 pairs. The 6 pairs of solid elements, whose values rest on estimated surface energies, were 0.27 J/m² off (root mean square), but the 24 of a metal on a carbide, nitride or boride, mostly measured as liquid drops and then raised by 28% (the median by which the solid metals' calculated surface energies exceed their liquids' measured surface tensions), were 1.3 J/m² too high on average, and their differences hardly beat predicting none (1.15 against 1.26 J/m²). The work functions of 41 faces, nearly all of elements, were 0.31 eV off, and 0.11 eV too low on average. Works between other compounds, and the distance, are unchecked. About a fifth of the library was added after this comparison: most of its magnets, ordered alloys and semimetals, every crystal of over 24 atoms, and those with Pr, Nd or a noble gas.", "properties": {"work of separation": {"bar": "missed, with an error in a change of 1.18 J/m², against a bar of 0.45 and 1.44 for predicting no change", "least_change_taken_as_resolved": "1.45 J/m²"}, "contact potential": {"bar": "missed, with an error in a change of 0.41 eV, against a bar of 0.30 and 0.82 for predicting no change", "least_change_taken_as_resolved": "0.45 eV"}}}, "warnings": ["Nothing tests how far the two crystals would react in time, or whether this interface could be grown. Other faces, endings or oxygen contents can give very different values."], "caution": "Some of these results are doubtful; see the notes after them.", "substrate": {"formula": "Mo3Ge", "space_group": "Pm-3n", "lattice_lengths_A": [4.932, 4.932, 4.932], "face": "(100)", "cells_in_the_ending": 1, "outer_planes_before_relaxing": "Mo, Mo₂Ge at 1.2 Å, Mo at 2.5 Å", "on_the_relaxed_bare_face": "each element's outermost atom lies at a depth of 0.0 Å for Mo and 0.9 Å for Ge", "bare_work_function_eV": 4.04}, "film": {"formula": "W", "space_group": "Im-3m", "lattice_lengths_A": [3.159, 3.159, 3.159], "face": "(100)", "cells_in_the_ending": 1, "outer_planes_before_relaxing": "W, W at 1.6 Å", "note": "The lattice lengths are the unstrained crystal's, and the bare levels the strained film's.", "bare_work_function_eV": 4.37}, "fit": "5 cells of W(100) on 2 of Mo₃Ge(100), with [012] along [011], in 48.6 Å² and 80 atoms; the film is strained by −1.3% and −1.3% in the plane and +1.0% along its normal", "values": {"work_of_separation_J_per_m2": 5.59, "shortest_distance_across_A": 2.56, "contact_potential_eV": 0.33}, "standard_errors": {}, "definitions": {"work_of_separation_J_per_m2": "The energy to part the interface into two relaxed slabs, with the film still strained.", "shortest_distance_across_A": "The shortest distance between an atom of the substrate and one of the film.", "contact_potential_eV": "The film's work function less the substrate's, on the bare faces that join."}, "search": ["the learned potential PET-MAD, with D3's dispersion, relaxed 32 placings of 2 pairs of endings, and has a work of separation of 5.68 J/m² for this one", "Mo₃Ge ends, before relaxing and in one cell of its face, in Mo, Mo₂Ge at 1.2 Å, Mo at 2.5 Å"], "other_endings": ["in the same DFT with Mo₃Ge ending in Mo₂Ge, Mo at 1.2 Å, Mo₂Ge at 2.5 Å, which ranks 0.85 J/m² behind: contact potential −0.29 eV and work of separation 4.75 J/m², with a bare work function of 4.66 eV for Mo₃Ge and W–Ge nearest across (its joined cell's furthest atom, of Mo, moved 0.39 Å)"], "bonding": "shortest distance across 2.56 Å (W–Mo, the film's atom first); contacts within 1.17 times their covalent radii and 0.7 Å of both atoms' shortest: W–Mo 37.0 per nm² at 2.56–3.18 Å, W–Ge 10.3 per nm² at 2.85–2.96 Å", "structure": {"cell_A": [[4.932, 4.932, 0.0], [-4.932, 4.932, 0.0], [0.0, 0.0, 38.4]], "symbols": "Mo Mo Ge Mo Mo Mo Ge Mo Mo Mo Ge Mo Mo Mo Ge Mo Mo Mo Ge Mo Mo Mo Ge Mo Mo Mo Ge Mo Mo Mo Ge Mo Mo Mo Ge Mo Mo Mo Ge Mo W W W W W W W W W W W W W W W W W W W W W W W W W W W W W W W W W W W W W W W W", "substrate_atoms": 40, "positions_from_the_learned_potential_A": [[-3.69, 4.93, 7.68], [-1.24, 4.93, 7.68], [2.47, 2.47, 7.46], [0.0, 2.47, 8.47], [-2.46, 6.17, 9.89], [2.47, 3.7, 9.89], [-4.93, 4.93, 9.95], [-0.0, 2.47, 11.03], [-3.7, 4.93, 12.31], [-1.23, 4.93, 12.31], [2.47, 2.47, 12.31], [-0.0, 2.5, 13.57], [-2.46, 6.15, 14.7], [2.47, 3.7, 14.7], [-0.0, 0.01, 14.67], [-0.05, 2.5, 16.08], [-3.62, 4.78, 16.93], [-1.15, 4.91, 17.41], [-2.49, 7.28, 17.07], [0.29, 1.48, 18.5], [1.24, 4.93, 7.68], [3.69, 4.93, 7.68], [-2.47, 2.47, 7.46], [0.0, 7.4, 8.47], [2.47, 6.17, 9.89], [-2.47, 3.7, 9.89], [0.0, 4.93, 9.95], [-0.0, 7.4, 11.03], [1.23, 4.93, 12.31], [3.7, 4.93, 12.31], [-2.47, 2.47, 12.31], [0.0, 7.37, 13.55], [2.47, 6.18, 14.71], [-2.44, 3.69, 14.77], [0.04, 4.94, 14.93], [-0.01, 7.4, 16.02], [1.35, 4.4, 18.31], [3.44, 5.04, 16.88], [2.41, 7.37, 17.89], [-0.51, 8.25, 18.48], [-0.57, 8.31, 30.94], [-3.54, 4.36, 29.51], [-0.58, 8.31, 27.85], [-3.54, 4.36, 26.29], [-0.58, 8.3, 24.68], [-3.55, 4.36, 23.1], [-0.58, 8.3, 21.51], [3.33, 5.36, 19.95], [2.38, 7.32, 30.94], [-0.58, 3.38, 29.51], [2.38, 7.32, 27.85], [-0.58, 3.37, 26.29], [2.38, 7.32, 24.68], [-0.58, 3.37, 23.1], [2.38, 7.32, 21.51], [-3.46, 4.35, 19.89], [-1.56, 5.35, 30.94], [0.41, 6.33, 29.51], [-1.57, 5.35, 27.85], [0.41, 6.33, 26.29], [-1.57, 5.35, 24.68], [0.41, 6.33, 23.11], [-1.56, 5.35, 21.51], [-2.55, 7.3, 19.91], [1.4, 4.36, 30.94], [3.37, 5.35, 29.51], [1.39, 4.36, 27.85], [3.36, 5.35, 26.29], [1.39, 4.36, 24.68], [3.37, 5.34, 23.1], [1.39, 4.36, 21.49], [0.41, 6.32, 19.91], [0.41, 1.4, 30.94], [2.38, 2.39, 29.51], [0.41, 1.4, 27.85], [2.38, 2.39, 26.29], [0.4, 1.4, 24.68], [2.38, 2.39, 23.09], [0.4, 1.4, 21.52], [-0.62, 3.42, 19.9]], "relaxed_positions_A": [[-3.69, 4.93, 7.68], [-1.24, 4.93, 7.68], [2.47, 2.47, 7.46], [0.0, 2.47, 8.47], [-2.46, 6.17, 9.89], [2.47, 3.7, 9.89], [-4.93, 4.93, 9.95], [-0.0, 2.47, 11.03], [-3.7, 4.93, 12.31], [-1.23, 4.93, 12.31], [2.47, 2.47, 12.31], [0.01, 2.5, 13.56], [-2.44, 6.15, 14.72], [2.46, 3.67, 14.73], [0.02, -0.0, 14.68], [-0.05, 2.48, 16.06], [-3.63, 4.77, 16.96], [-1.14, 4.84, 17.45], [-2.47, 7.26, 17.12], [0.26, 1.56, 18.52], [1.24, 4.93, 7.68], [3.69, 4.93, 7.68], [-2.47, 2.47, 7.46], [0.0, 7.4, 8.47], [2.47, 6.17, 9.89], [-2.47, 3.7, 9.89], [0.0, 4.93, 9.95], [-0.0, 7.4, 11.03], [1.23, 4.93, 12.31], [3.7, 4.93, 12.31], [-2.47, 2.47, 12.31], [-0.01, 7.37, 13.55], [2.47, 6.2, 14.71], [-2.4, 3.66, 14.76], [0.05, 4.94, 14.95], [0.03, 7.38, 16.04], [1.36, 4.44, 18.38], [3.47, 5.04, 16.87], [2.37, 7.36, 18.03], [-0.5, 8.26, 18.51], [-0.59, 8.35, 31.0], [-3.56, 4.4, 29.57], [-0.6, 8.35, 27.92], [-3.56, 4.4, 26.35], [-0.6, 8.35, 24.75], [-3.56, 4.4, 23.15], [-0.59, 8.35, 21.57], [3.31, 5.39, 19.97], [2.37, 7.36, 31.0], [-0.6, 3.42, 29.57], [2.36, 7.36, 27.92], [-0.6, 3.42, 26.35], [2.36, 7.36, 24.75], [-0.6, 3.41, 23.15], [2.35, 7.37, 21.56], [-3.48, 4.44, 19.94], [-1.58, 5.39, 31.0], [0.39, 6.38, 29.57], [-1.59, 5.39, 27.92], [0.39, 6.37, 26.35], [-1.59, 5.4, 24.75], [0.39, 6.37, 23.16], [-1.58, 5.41, 21.56], [-2.57, 7.34, 19.97], [1.38, 4.4, 31.0], [3.35, 5.39, 29.57], [1.37, 4.4, 27.92], [3.34, 5.39, 26.35], [1.37, 4.4, 24.75], [3.34, 5.39, 23.15], [1.37, 4.4, 21.55], [0.39, 6.33, 19.97], [0.39, 1.44, 31.0], [2.36, 2.43, 29.57], [0.39, 1.44, 27.92], [2.36, 2.43, 26.35], [0.38, 1.44, 24.75], [2.36, 2.43, 23.15], [0.38, 1.45, 21.57], [-0.67, 3.46, 19.97]], "largest_force_eV_per_A": 0.073}, "notes_on_the_results": {"warnings": ["The joined cell has rearranged, moving an atom of Mo in Mo₃Ge by 1.2 Å, and another search could end elsewhere."]}, "run_times": ["structure search with the learned potential PET-MAD and D3 (80 atoms): 175 s on 16 vCPUs (AMD EPYC).", "r²SCAN+rVV10 relaxation of a slab in our DFT code, 7 runs (40 to 80 atoms): 46 to 155 s each on 16 vCPUs (AMD EPYC, Intel Xeon).", "r²SCAN+rVV10 single point of a slab in our DFT code, 5 runs (40 to 80 atoms): 40 to 289 s each on 16 vCPUs (AMD EPYC)."]}